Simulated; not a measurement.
{"formula": "ErBi2O4Br", "space_group": "P4/mmm", "property": "surface energy and band edges", "of": {"face": "(1 0 2)", "termination": "O, with O at 0.25 Å and Bi at 0.77 Å beneath it as cut"}, "method": {"name": "r²SCAN on a slab, with HSE06 for the band edges that are marked so", "program": "our DFT code", "known_error": "In our tests on ten faces, ionisation energies were on average 0.4 eV off in HSE06 and 0.8 in r²SCAN, and up to 1.1 and 1.7 too low (MgO), and seven faces' affinities 0.3 and 0.4 eV off on average, and up to 0.9 and 1.2; the surface energy is untested."}, "notes": ["The cut breaks 8.6 Bi–Br (3.48 Å), 4.3 Bi–O (2.23 Å) and 4.3 Er–O (2.36 Å) bonds per nm², for the two new faces together.", "The band edges leave out the 4f levels of Er, which may really lie in the gap and set the ionisation energy or the affinity.", "The slab is bare and stoichiometric. A learned potential (PET-OMat) chose its cut and starting positions, from which r²SCAN relaxed it, with its middle held. A reconstruction may have been missed.", "The remaining notes are on the crystal's structure and ground state.", "Er is calculated as trivalent, with its 4f electrons held in the core, so their moment and levels are left out. Its PAW file is pslibrary's, regenerated with an added f projector that was set by agreement with VASP.", "The gap in r²SCAN is typically 20 to 30% too narrow, by our tests.", "With spin–orbit coupling a gap in r²SCAN is usually too narrow, so it needn't be nearer the real one than the gap without.", "The ground state's values with spin–orbit coupling are our DFT code's without it, plus the changes that VASP finds in r²SCAN, since our DFT code can't add it with our PAW files that hold 4f electrons in the core."], "caution": "Some of these results are doubtful; see the notes after them.", "structure": {"cell": {"a": 3.858, "c": 9.241}, "sites": [["Er", "1a", 0, 0, 0], ["Bi", "2h", 0.5, 0.5, 0.2666], ["O", "4i", 0, 0.5, 0.1464], ["Br", "1b", 0, 0, 0.5]], "relaxed_in": "r²SCAN", "starting_structure": "a measured one from the Crystallography Open Database", "slab": {"atoms": 48, "thickness_A": 17.8, "surface_cell": {"a": 3.86, "b": 12.04, "gamma": 90.0}}}, "values": {"surface_energy_J_per_m2": 0.58, "ionisation_energy_eV": 5.95, "electron_affinity_eV": 4.09, "ionisation_energy_hse06_eV": 6.32, "electron_affinity_hse06_eV": 3.97, "gap_at_face_eV": 1.86, "tensile_surface_stress_averaged_over_directions_N_per_m": 1.0, "outer_atoms_move_out_from_slab_middle_A": {"O": -0.27}}, "ground_state": {"method": "r²SCAN", "program": "our DFT code", "energy_above_hull_meV_per_atom": 0, "magnetic_order_without_4f_moments": "none"}, "notes_on_the_results": {"notes": ["The surface stress isn't converged with thickness: a thinner slab gives 0.6 N/m.", "The values leave out spin–orbit coupling, which takes the crystal's gap from 1.86 to 1.67 eV, and can move both band edges.", "The remaining notes are on the crystal's structure and ground state.", "The ground state's band edges weren't searched for again with spin–orbit coupling, so its gap with that may be too wide."]}, "run_times": {"this_property": ["The learned potential PET-OMat, first guess at the structure, which DFT may not use (8 atoms): 9 s on 4 vCPUs (AMD EPYC).", "The learned potential PET-OMat, screening and relaxations of candidate slabs, 2 runs (at most 128 atoms): 46 s (1 face) and 4.7 min (14 faces) on 16 vCPUs (AMD EPYC).", "Our DFT code, r²SCAN relaxation in a fixed cell, 4 runs (cell with vacuum): from 24 s (48 atoms, 9 k-points, 2 steps) to 68 s (48 atoms, 10 k-points, 7 steps) on 16 vCPUs (Intel Xeon), summing to 2.8 min.", "Our DFT code, r²SCAN single point, 6 runs: from 10 s (8 atoms, 108 k-points) to 69 s (32 atoms, 12 k-points, cell with vacuum) on 4 vCPUs (Intel Xeon), summing to 3.2 min.", "Our DFT code, r²SCAN single point, 2 runs (48 atoms, cell with vacuum): 26 s (16 k-points) and 27 s (12 k-points) on 16 vCPUs (Intel Xeon).", "Our DFT code, r²SCAN single point with band energies, 2 runs (48 atoms, cell with vacuum): 36 s (16 k-points, bands at 17 k-points) and 58 s (12 k-points, bands at 21 k-points) on 16 vCPUs (Intel Xeon).", "Our DFT code, r²SCAN single point with band energies, 2 runs (8 atoms, bands at 1 k-point): 6 s (72 k-points) and 6 s (64 k-points) on 4 vCPUs (Intel Xeon).", "Our DFT code, HSE06 single point with band energies (8 atoms, 72 k-points, bands at 2 k-points): 33 s on 16 vCPUs (Intel Xeon).", "Our DFT code, HSE06 single point, 2 runs (32 atoms, cell with vacuum): 3.7 min (9 k-points) and 5.1 min (4 k-points) on 16 vCPUs (Intel Xeon).", "Together these used 5.6 vCPU-hours.", "These runs were for 2 cuts of its faces together."]}}